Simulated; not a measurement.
{"formula": "BaCuCmSe3", "space_group": "Cmcm", "property": "refractive index and optical absorption", "method": {"name": "r²SCAN+rVV10 by independent particles, moved to HSE06's gap, without excitons, local fields, phonons or spin–orbit coupling", "program": "dft", "known_error": "We have no test on magnets, and in our tests on 54 other crystals with direct gaps over 1.2 eV, it missed the refractive index measured below the gap by 3% on average."}, "notes": ["In a magnet one shift for all transitions is crude, and those within an ion's own shell, which colour many such crystals, are missing. If p, d or f levels of Cm form a band edge, spin–orbit coupling mixes them, which can brighten a weak or forbidden transition, though not one that parity forbids, and can shrink the spread between polarisations. r²SCAN+rVV10 misplaces the f levels of Cm, so the transitions from or to them are unreliable.", "Spin–orbit coupling, which is left out, narrows the band gap by an estimated 0.11 eV, and may move the onsets by as much.", "The onsets share the error of HSE06's gap. We have no test on such magnets, and in our tests on four magnetic dioxides of actinides HSE06 missed the measured gap by 0.3 eV on average.", "The remaining notes are on the crystal's structure and ground state.", "Nearly all the compounds of Cm from which the hull is built are copies of like elements' compounds, so a missing competing phase is likelier than usual.", "The gap in r²SCAN+rVV10 is typically 20 to 30% too narrow, by our tests.", "With spin–orbit coupling a gap in r²SCAN+rVV10 is usually too narrow, so it needn't be nearer the real one than the gap without.", "r²SCAN+rVV10 can choose the wrong magnetic order, or give one to a crystal that really has none."], "caution": "Some of these results are doubtful; see the notes after them.", "values": {"refractive_index_at_long_wavelengths": 2.62, "electronic_permittivity": 6.87, "refractive_index_at_589_nm": 2.86, "refractive_index_at_589_nm_by_polarisation": {"along a": 2.9, "along b": 2.78, "along c": 2.91}, "birefringence_at_long_wavelengths": 0.096, "birefringence_at_589_nm": 0.122, "abbe_number": null, "onset_of_direct_absorption_at_1_per_μm_eV": 2.46, "onset_above_band_gap_eV": 0.62, "onset_of_direct_absorption_at_10_per_μm_eV": 3.08, "direct_absorption_at_589_nm_per_μm": 0.024, "efficiency_of_an_ideal_solar_cell_0.5_μm_thick_by_direct_absorption_percent": 9.8}, "structure": {"cell": {"a": 4.191, "b": 13.918, "c": 10.768}, "sites": [["Ba", "4c", 0, 0.2542, 0.25], ["Cu", "4c", 0, 0.533, 0.25], ["Cm", "4a", 0, 0, 0], ["Se", "4c", 0, 0.9317, 0.25], ["Se", "8f", 0, 0.3632, 0.5657]], "relaxed_in": "r²SCAN+rVV10", "starting_structure": "a guess, made by putting other elements into another crystal's structure, with its cell estimated from like compounds, by learned potentials and a fit to DFT's volumes"}, "ground_state": {"method": "r²SCAN+rVV10", "program": "dft", "energy_above_hull_meV_per_atom": 0, "magnetic_order": "antiferromagnetic"}, "notes_on_the_results": {"notes": ["Every transition is moved up by 0.53 eV, which makes the least direct gap 2.09 eV, as in HSE06. The band gap in HSE06 is 1.84 eV, and without phonons nothing is absorbed between the two.", "The transition across r²SCAN+rVV10's least direct gap is weak: its Kane energy 2|p|²/m is 0.02 eV, as a mean over polarisations (0.02 along a, 0.00 along b and 0.05 along c). That is summed over the 2 transitions within about 0.03 eV of the lowest. The first transition at that point whose mean Kane energy is 1 eV or more lies 1.15 eV higher.", "Direct absorption that is under 1 per μm, but can still matter in a thick piece, begins at the least direct gap of 2.09 eV.", "Some polarisation reaches 1 per μm at 2.41 eV, and at 2.77 eV all of them do, a spread of 0.36 eV. By axis, it is first reached at 2.52 eV along a, 2.41 eV along b and 2.77 eV along c.", "Up to 9 eV, the mean ε₂, smoothed by 0.1 eV, has peaks of 5.7 at 3.5 eV, 9.8 at 4.2 eV and 8.3 at 7.3 eV.", "Light of 589 nm lies above the direct gap, so the index there is the real part of a complex one, which we haven't tested and which can change fast with the wavelength. The mean index rises by 0.2615 from 656 to 486 nm, for an Abbe number of 7.1, which doesn't count, since the crystal absorbs at or near those wavelengths.", "Sunlight (AM1.5G) offers 18.6 mA/cm² above the band gap of 1.84 eV, of which a film 500 nm thick on a mirror, with no reflection at its front, absorbs 7.0 by direct transitions. With only the radiative loss of a perfect absorber with that gap, a film's efficiency would be 9.8%.", "The remaining notes are on the crystal's structure and ground state.", "The ground state's band edges weren't searched for again with spin–orbit coupling, so its gap with that may be too wide."]}, "run_times": {"this_property": ["HSE06 single point with band energies (24 atoms, 12 k-points, bands at 5 k-points, spin-polarised): 10 min on 32 vCPUs (Intel Xeon).", "r²SCAN+rVV10 single point with independent-particle optics, 2 runs (24 atoms, 72 k-points, spin-polarised): 6.2 min (1 k-point for the optics, 111 empty bands) and 58 min (181 empty bands, k·p interpolation between the k-points) on 16 vCPUs (Intel Xeon).", "Together these used 23 vCPU-hours."]}}